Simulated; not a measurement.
{"formula": "Mg3Ir4Ga4", "space_group": "Immm", "property": "Bader charges", "method": {"name": "r²SCAN, with Bader's analysis of the density", "program": "our DFT code", "known_error": "In our tests on over 100 crystals, our DFT code's and VASP's mean charges of an element differed by 0.01 e in the median, and by about 0.3 e at most, in perchlorates, where our DFT code's match a calculation with all the electrons."}, "notes": ["Sites are numbered by element in the order of the structure's list, and are given only where an element's atoms differ by 0.05 e or more.", "A Bader charge is not an oxidation state: in a salt it's usually smaller, and in an alloy it also counts how the atoms share the space.", "Our own script averages the atoms' charges, and gives any maximum of the density on a bond between two like atoms of a non-metal or metalloid to those atoms.", "Electrons between the atoms, as in an electride, count as an atom's unless the density has a maximum there.", "The values leave out spin–orbit coupling."], "structure": {"cell": {"a": 3.019, "b": 7.965, "c": 14.62}, "sites": [["Mg", "2a", 0, 0, 0], ["Mg", "4j", 0.5, 0, 0.4019], ["Ir", "4h", 0, 0.2182, 0.5], ["Ir", "4i", 0, 0, 0.2483], ["Ga", "8l", 0, 0.3003, 0.3375]], "relaxed_in": "r²SCAN", "starting_structure": "a calculated one from the Alexandria database"}, "values": {"mean_charges_e": {"Mg": 1.61, "Ir": -1.7, "Ga": 0.49}, "charges_of_unlike_sites_e": {"Ir1": -1.95, "Ir2": -1.44}, "mean_basin_volumes_Å3": {"Mg": 5.5, "Ir": 25.7, "Ga": 14.1}}, "ground_state": {"method": "r²SCAN", "program": "our DFT code", "energy_above_hull_meV_per_atom": 86, "magnetic_order": "none"}, "run_times": {"this_property": ["Our DFT code, r²SCAN single point with Bader charges (11 atoms, 540 k-points): 30 s on 4 vCPUs (AMD EPYC)."]}}